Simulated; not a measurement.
{"formula": "LuCu5", "space_group": "F-43m", "property": "plasma frequency and Fermi velocity", "method": {"name": "r²SCAN", "program": "Our DFT code and BoltzTraP2 26.3.1", "known_error": "In our tests on 28 metals, its plasma frequencies missed the measured ones by 13% in the median and were mostly too high, most of all in the magnets Fe and FeSn, at 1.7 and 2.6 times the measured."}, "notes": ["BoltzTraP2 interpolated the bands from 1330 irreducible k-points. The sums over the Fermi surface are at 300 K, without spin–orbit coupling. The plasma frequency is Drude's, unscreened. All electrons are taken to have one mean free path λ, which isn't calculated. Correlations that make electrons heavier are left out."], "structure": {"cell": {"a": 6.906}, "sites": [["Lu", "4a", 0, 0, 0], ["Cu", "4c", 0.25, 0.25, 0.25], ["Cu", "16e", 0.624, 0.624, 0.624]], "relaxed_in": "r²SCAN", "starting_structure": "a calculated one from the Materials Project"}, "values": {"plasma_frequency_eV": 4.12, "rms_fermi_velocity_1e5_m_per_s": 3.98, "resistivity_times_mean_free_path_1e-16_ohm_m2": 13.2}, "ground_state": {"method": "r²SCAN", "program": "our DFT code", "energy_above_hull_meV_per_atom": 0, "magnetic_order": "none"}, "notes_on_the_results": {"notes": ["On their own k-mesh, these sums have 0.56 states per eV and atom at the Fermi level.", "The remaining notes are on the crystal's structure and ground state.", "An estimate puts this formula's other structure higher. It rests on a stored DFT result in VASP's r²SCAN, shifted by a fit to the scale of our DFT code's r²SCAN. Only the shift depends on a structure that a learned potential relaxed."]}, "run_times": {"this_property": ["Our DFT code, r²SCAN single point with band energies, 7 runs (6 atoms, 8×8×8 k-mesh): from 11 s (bands at 45 k-points) to 30 s (bands at 320 k-points) on 4 vCPUs (AMD EPYC), summing to 2.5 min.", "Our DFT code, r²SCAN single point with band energies, 3 runs (6 atoms, 8×8×8 k-mesh): from 15 s (bands at 560 k-points) to 19 s (bands at 665 k-points) on 16 vCPUs (AMD EPYC), summing to 50 s.", "BoltzTraP2, band interpolation and Boltzmann transport, 5 runs (6 atoms, 3 bands): from 8 s (45 irreducible k-points) to 28 s (1,330 irreducible k-points) on 4 vCPUs (Intel Xeon), summing to 66 s.", "Together these used 28 vCPU-minutes."]}}